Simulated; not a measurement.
{"formula": "KSn2I5", "space_group": "I4/mcm", "property": "band gap under pressure", "method": {"name": "r²SCAN+rVV10, from cells of slightly less and more volume with the shape and atoms relaxed, at 0 K", "program": "dft", "known_error": "In our tests of r²SCAN on nine mostly stiff crystals without moments, the gap's dE/d ln V was on average 1.0 eV from the measured one and its dE/dP 7 meV per GPa, though a soft crystal's error per GPa can be many times that."}, "notes": ["The slopes leave out spin–orbit coupling, which can change them.", "The remaining notes are on the crystal's structure and ground state.", "The gap of a halide in r²SCAN+rVV10 is typically 25 to 35% too narrow, by our tests.", "With spin–orbit coupling a gap in r²SCAN+rVV10 is usually too narrow, so it needn't be nearer the real one than the gap without."], "structure": {"cell": {"a": 8.832, "c": 15.467}, "sites": [["K", "4a", 0, 0, 0.25], ["Sn", "8h", 0.1759, 0.6759, 0], ["I", "4c", 0, 0, 0], ["I", "16l", 0.1588, 0.6588, 0.3603]], "relaxed_in": "r²SCAN+rVV10", "starting_structure": "a calculated one from the Materials Project"}, "values": {"gap_slope_with_pressure_meV_per_GPa": -85.0, "gap_slope_with_log_volume_eV": 1.19, "least_direct_gap_slope_with_log_volume_eV": 2.87, "hydrostatic_bulk_modulus_GPa": 14.0}, "ground_state": {"method": "r²SCAN+rVV10", "program": "dft", "energy_above_hull_meV_per_atom": 4, "band_gap_eV": 1.6, "band_gap_with_spin_orbit_eV": 1.47, "magnetic_order": "none"}, "notes_on_the_results": {"notes": ["With 2% less and more volume (steps of 0.02 in ln V), and the shape and atoms relaxed, the pressure changes by +0.30 and −0.26 GPa, which is a bulk modulus of 14.0 GPa. Each 1% of volume changes a by 0.30% and c by 0.40%.", "The r²SCAN+rVV10 gap changes by −23 meV when squeezed and by +25 meV when stretched, so dE/d ln V is 1.19 eV and dE/dP is −85.0 meV per GPa.", "The least direct gap changes by −57 meV when squeezed and by +58 meV when stretched, so its dE/d ln V is 2.87 eV and its dE/dP is −205.2 meV per GPa."]}, "run_times": {"this_property": ["r²SCAN+rVV10 relaxation in a fixed cell, 5 runs (16 atoms, 75 k-points): from 10 s (1 step) to 23 s (4 steps) on 16 vCPUs (AMD EPYC), summing to 78 s.", "r²SCAN+rVV10 single point with band energies, 3 runs (16 atoms, 16 k-points, bands at 18 k-points): 7 to 12 s each on 16 vCPUs (AMD EPYC), summing to 28 s.", "Together these used 28 vCPU-minutes."]}}